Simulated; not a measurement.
{"material": "amorphous Si₀.₇B₀.₃O₁.₃₅N₀.₃₄ on GaAs", "family": "amorphous insulators on silicon, germanium and other cubic channels", "design": {"channel": "GaAs", "host": "Si", "guest": "B", "share": 0.3, "nitrogen": 0.2}, "what": "one periodic stack of amorphous Si₀.₇B₀.₃O₁.₃₅N₀.₃₄ and GaAs(001), with two interfaces", "formula": "Ga48As40B18N22O90Si42", "method": "A stack is periodic, with two abrupt interfaces on GaAs(001), and has no native oxide, interlayer, hydrogen or fixed charge. Both of the channel's faces end in Ga. The insulator has just enough extra anions to take the electrons of the faces' cut bonds. The insulator was melted and quenched between the faces by the learned potential PET-MAD, with every mass set to 25 u, under restraints that keep the channel whole, its back bonds free of anions, the anions apart and the film unpolarised. Then r²SCAN relaxed it for up to about eight steps at one k-point, with the channel's inner planes held, and lined up the two sides by the potentials at their atoms. The insulator's edges are medians over 5 cells of the glass alone, which PET-MAD quenched and r²SCAN relaxed. They are from PBE0 with 1/ε∞ of exact exchange, in one snapshot of PET-MAD's zero-point and 300 K vibrations. The channel's edges are HSE06's at r²SCAN's lattice, with the valence edge raised as spin–orbit coupling raises r²SCAN's. The code is our DFT code, but for the channel's lattice and spin–orbit shift and the glass's ε∞, which are VASP's.", "check_against_measurements": {"summary": "This method failed its check, against internal photoemission from one group on 12 channels and photoemission from seven groups on silicon. Between channels, a change in the insulator's conduction edge over the channel's valence edge was 0.68 eV off (root mean square), where 0.5 was allowed and predicting no change gives 0.70. A change of insulator was 0.69 eV off for electrons, against 0.64, and 0.87 for holes, against 0.92. Without silica, both were about twice as far off as predicting no change. Against internal photoemission, the conduction edges of insulators other than silica lay 0.5 eV too low on silicon, on average, and 0.5 eV too high on germanium. Barriers for holes were 0.7 eV too high on average, and Al₂O₃'s and HfO₂'s on silicon 0.9 to 2.3 eV too high. Nine of the alloy channels weren't compared, SiGe among them. The channel's gap, which the barrier for electrons subtracts, is unchecked, as are the density, the permittivity and the bonds.", "properties": {}}, "caveats": ["The potential feels no long-range field, and it sets where the ions near the interface end up, and so the interface's dipole. Melting eight pairs again in r²SCAN moved their mean barriers by up to 0.7 eV, and the standard errors leave that out.", "A stack has a gap if r²SCAN gives it over 0.3 eV at its one k-point. The others are averaged in, and the mean is unsound if they are the majority.", "By our own rule, a cell is partly crystallised if its cations' strongest Bragg peak is over half a perfect crystal's. Glassy ones have 0.15 to 0.4 of it, and some lie between.", "The hybrid's gaps of these glasses can miss those of real films by about 2 eV either way. Silica's is 9.9 eV against a measured 8.9 (Afanas'ev and Stesmans, 2000)."], "this_stack": {"electron_barrier_ev": null, "hole_barrier_ev": null, "r2scan_gap_at_one_k_point_ev": 0.033}, "mean_of_all_stacks": {"electron_barrier_ev": null, "hole_barrier_ev": null, "percent_with_a_gap": 40.0}, "partly_crystallised": false, "strongest_bragg_peak_of_the_cations": 0.187, "mean_atom_of_the_channel_faces": {"bonds_to_insulator_anions": 1.688, "bonds_to_insulator_cations": 0.125, "bonds_along_the_face": 0.125, "share_with_under_four_bonds": 0.188}, "largest_force_left_ev_angstrom": 0.044, "quench_ps": 13.8, "structure_from_learned_potential": {"lattice_angstrom": [[11.336, 0.0, 0.0], [0.0, 11.336, 0.0], [0.0, 0.0, 33.484]], "sites_fractional": [["Ga", 0.9824, 0.9877, 0.4185], ["Ga", 0.252, 0.2651, 0.4258], ["Ga", 0.0444, 0.5543, 0.4235], ["Ga", 0.2561, 0.7482, 0.4257], ["Ga", 0.5154, 0.0216, 0.4271], ["Ga", 0.7692, 0.2636, 0.4194], ["Ga", 0.5295, 0.5312, 0.4215], ["Ga", 0.7385, 0.7657, 0.4183], ["As", 0.1302, 0.3901, 0.3819], ["As", 0.3723, 0.1285, 0.3852], ["As", 0.1349, 0.8799, 0.3819], ["As", 0.3741, 0.6232, 0.3807], ["As", 0.6366, 0.3881, 0.3803], ["As", 0.8707, 0.1222, 0.3773], ["As", 0.6147, 0.8891, 0.3786], ["As", 0.8736, 0.6284, 0.384], ["Ga", 0.0021, 0.2539, 0.339], ["Ga", 0.2525, 0.0032, 0.3386], ["Ga", 0.0036, 0.7543, 0.34], ["Ga", 0.2555, 0.5028, 0.3368], ["Ga", 0.503, 0.2558, 0.3404], ["Ga", 0.7487, 0.0001, 0.3358], ["Ga", 0.4951, 0.7502, 0.3385], ["Ga", 0.7564, 0.5058, 0.3371], ["As", 0.125, 0.125, 0.2962], ["As", 0.375, 0.375, 0.2962], ["As", 0.125, 0.625, 0.2962], ["As", 0.375, 0.875, 0.2962], ["As", 0.625, 0.125, 0.2962], ["As", 0.875, 0.375, 0.2962], ["As", 0.625, 0.625, 0.2962], ["As", 0.875, 0.875, 0.2962], ["Ga", 0.0, 0.0, 0.2539], ["Ga", 0.25, 0.25, 0.2539], ["Ga", 0.0, 0.5, 0.2539], ["Ga", 0.25, 0.75, 0.2539], ["Ga", 0.5, 0.0, 0.2539], ["Ga", 0.75, 0.25, 0.2539], ["Ga", 0.5, 0.5, 0.2539], ["Ga", 0.75, 0.75, 0.2539], ["As", 0.125, 0.375, 0.2116], ["As", 0.375, 0.125, 0.2116], ["As", 0.125, 0.875, 0.2116], ["As", 0.375, 0.625, 0.2116], ["As", 0.625, 0.375, 0.2116], ["As", 0.875, 0.125, 0.2116], ["As", 0.625, 0.875, 0.2116], ["As", 0.875, 0.625, 0.2116], ["Ga", 0.0, 0.25, 0.1693], ["Ga", 0.25, 0.0, 0.1693], ["Ga", 0.0, 0.75, 0.1693], ["Ga", 0.25, 0.5, 0.1693], ["Ga", 0.5, 0.25, 0.1693], ["Ga", 0.75, 0.0, 0.1693], ["Ga", 0.5, 0.75, 0.1693], ["Ga", 0.75, 0.5, 0.1693], ["As", 0.125, 0.125, 0.127], ["As", 0.375, 0.375, 0.127], ["As", 0.125, 0.625, 0.127], ["As", 0.375, 0.875, 0.127], ["As", 0.625, 0.125, 0.127], ["As", 0.875, 0.375, 0.127], ["As", 0.625, 0.625, 0.127], ["As", 0.875, 0.875, 0.127], ["Ga", 0.0027, 0.9982, 0.0819], ["Ga", 0.2496, 0.2445, 0.0854], ["Ga", 0.9998, 0.4992, 0.0842], ["Ga", 0.2492, 0.7496, 0.0843], ["Ga", 0.5035, 0.0059, 0.0839], ["Ga", 0.7407, 0.2554, 0.0824], ["Ga", 0.504, 0.502, 0.0833], ["Ga", 0.7543, 0.7444, 0.0845], ["As", 0.1332, 0.3749, 0.0434], ["As", 0.3769, 0.132, 0.0429], ["As", 0.1336, 0.8729, 0.0388], ["As", 0.3753, 0.6229, 0.0424], ["As", 0.6204, 0.3829, 0.0378], ["As", 0.8672, 0.1248, 0.0417], ["As", 0.6357, 0.8744, 0.0436], ["As", 0.871, 0.6157, 0.0402], ["Ga", 0.9645, 0.2898, 0.0104], ["Ga", 0.3069, 0.9677, 0.0008], ["Ga", 0.0407, 0.7, 0.0063], ["Ga", 0.2594, 0.4924, 0.996], ["Ga", 0.4655, 0.2841, 0.9956], ["Ga", 0.7697, 0.981, 0.9965], ["Ga", 0.4534, 0.8047, 0.014], ["Ga", 0.7623, 0.4804, 0.9901], ["O", 0.5689, 0.1803, 0.8387], ["O", 0.1485, 0.024, 0.6428], ["Si", 0.072, 0.2838, 0.5688], ["B", 0.8599, 0.8525, 0.7752], ["O", 0.378, 0.3476, 0.6829], ["Si", 0.2474, 0.6245, 0.6043], ["N", 0.2997, 0.7027, 0.5623], ["Si", 0.0949, 0.6317, 0.9323], ["O", 0.1896, 0.7108, 0.9084], ["O", 0.6427, 0.8171, 0.5925], ["O", 0.3236, 0.1764, 0.6476], ["O", 0.1285, 0.2354, 0.6095], ["Si", 0.8939, 0.9109, 0.4862], ["Si", 0.3669, 0.3876, 0.9174], ["O", 0.3082, 0.5364, 0.7003], ["O", 0.8917, 0.1509, 0.7417], ["O", 0.946, 0.3383, 0.5792], ["O", 0.9336, 0.1957, 0.8172], ["B", 0.4646, 0.7333, 0.8076], ["B", 0.9632, 0.256, 0.8549], ["N", 0.3672, 0.3943, 0.9686], ["Si", 0.2069, 0.2353, 0.8685], ["Si", 0.0841, 0.9141, 0.7574], ["Si", 0.6391, 0.9576, 0.5977], ["O", 0.9857, 0.7294, 0.9479], ["N", 0.7496, 0.5951, 0.5798], ["O", 0.1073, 0.6194, 0.6086], ["Si", 0.9613, 0.8755, 0.9397], ["O", 0.6952, 0.9254, 0.852], ["O", 0.8491, 0.8795, 0.4399], ["O", 0.7384, 0.2418, 0.5856], ["Si", 0.4595, 0.4851, 0.5787], ["N", 0.163, 0.3878, 0.5479], ["Si", 0.2176, 0.1288, 0.6209], ["O", 0.8686, 0.7773, 0.8458], ["B", 0.1977, 0.3177, 0.7845], ["N", 0.7146, 0.0908, 0.6876], ["Si", 0.8212, 0.0661, 0.6511], ["O", 0.0887, 0.9161, 0.9226], ["O", 0.0884, 0.9109, 0.7096], ["B", 0.6983, 0.491, 0.5644], ["O", 0.5609, 0.709, 0.724], ["N", 0.5933, 0.4213, 0.5815], ["Si", 0.5599, 0.1419, 0.7923], ["O", 0.4781, 0.3041, 0.9026], ["O", 0.0834, 0.4887, 0.7358], ["O", 0.6741, 0.2676, 0.4622], ["O", 0.1055, 0.224, 0.463], ["O", 0.5752, 0.7723, 0.8148], ["O", 0.882, 0.1929, 0.6404], ["Si", 0.0577, 0.9281, 0.6628], ["N", 0.4789, 0.399, 0.8302], ["Si", 0.6433, 0.8973, 0.8071], ["O", 0.4458, 0.2149, 0.7769], ["Si", 0.3738, 0.4195, 0.4892], ["O", 0.4204, 0.635, 0.8261], ["O", 0.4949, 0.7502, 0.6592], ["O", 0.5979, 0.9998, 0.553], ["O", 0.4589, 0.7056, 0.514], ["O", 0.269, 0.0945, 0.5767], ["O", 0.7669, 0.0062, 0.6109], ["O", 0.0696, 0.0465, 0.7739], ["Si", 0.0906, 0.1113, 0.4971], ["O", 0.2041, 0.8544, 0.7735], ["O", 0.5531, 0.1746, 0.9711], ["O", 0.8296, 0.5481, 0.8771], ["N", 0.9993, 0.0133, 0.4749], ["Si", 0.7603, 0.1865, 0.7269], ["B", 0.0279, 0.5621, 0.7082], ["O", 0.7128, 0.7357, 0.9016], ["Si", 0.6348, 0.6779, 0.6008], ["N", 0.092, 0.2874, 0.7631], ["O", 0.8732, 0.2309, 0.8844], ["N", 0.115, 0.6842, 0.4494], ["O", 0.7867, 0.9668, 0.5114], ["Si", 0.8462, 0.3014, 0.6116], ["B", 0.398, 0.4651, 0.689], ["O", 0.399, 0.8159, 0.4483], ["O", 0.9206, 0.6591, 0.636], ["O", 0.352, 0.2958, 0.466], ["B", 0.7581, 0.2418, 0.8883], ["O", 0.3007, 0.9024, 0.8886], ["O", 0.5994, 0.6758, 0.4438], ["N", 0.8303, 0.4246, 0.6407], ["O", 0.2198, 0.0589, 0.5081], ["Si", 0.3458, 0.0272, 0.9089], ["Si", 0.5708, 0.64, 0.6804], ["O", 0.6939, 0.1583, 0.9089], ["N", 0.5856, 0.0726, 0.4744], ["O", 0.4886, 0.0334, 0.9103], ["N", 0.6836, 0.6353, 0.6482], ["Si", 0.812, 0.5742, 0.6286], ["O", 0.0713, 0.2064, 0.8711], ["Si", 0.7791, 0.8383, 0.8772], ["B", 0.0131, 0.3127, 0.4598], ["Si", 0.4689, 0.533, 0.8556], ["Si", 0.1725, 0.843, 0.8909], ["O", 0.3129, 0.9121, 0.5491], ["O", 0.2923, 0.1252, 0.8797], ["O", 0.0124, 0.6129, 0.8306], ["O", 0.3836, 0.5153, 0.8946], ["N", 0.2483, 0.2752, 0.8216], ["O", 0.6941, 0.3363, 0.8723], ["O", 0.0663, 0.597, 0.5221], ["B", 0.0438, 0.6839, 0.6411], ["O", 0.2916, 0.0378, 0.9533], ["O", 0.4953, 0.1735, 0.6865], ["O", 0.0385, 0.4249, 0.4746], ["Si", 0.6425, 0.9743, 0.5082], ["O", 0.7686, 0.3249, 0.7119], ["B", 0.6134, 0.194, 0.4853], ["Si", 0.247, 0.6622, 0.6885], ["O", 0.3966, 0.7981, 0.7826], ["O", 0.0666, 0.8109, 0.6371], ["Si", 0.6582, 0.3127, 0.554], ["Si", 0.7124, 0.5914, 0.9002], ["O", 0.9261, 0.9822, 0.6648], ["O", 0.913, 0.2975, 0.4417], ["O", 0.5983, 0.5594, 0.8731], ["O", 0.2908, 0.3844, 0.767], ["Si", 0.9965, 0.7546, 0.8267], ["N", 0.7521, 0.8846, 0.7734], ["O", 0.0412, 0.5325, 0.9041], ["Si", 0.1318, 0.4778, 0.5088], ["Si", 0.9624, 0.5133, 0.8634], ["N", 0.9776, 0.8214, 0.7793], ["B", 0.3022, 0.8055, 0.7578], ["O", 0.1641, 0.8108, 0.5163], ["B", 0.3997, 0.2347, 0.6727], ["Si", 0.4666, 0.807, 0.7034], ["O", 0.668, 0.1785, 0.7633], ["O", 0.1007, 0.8276, 0.8491], ["O", 0.5515, 0.9998, 0.7936], ["O", 0.9768, 0.3848, 0.8463], ["O", 0.7437, 0.4181, 0.5349], ["B", 0.0596, 0.3705, 0.7324], ["O", 0.6667, 0.9799, 0.9562], ["O", 0.0414, 0.1788, 0.5361], ["O", 0.5518, 0.0081, 0.6319], ["B", 0.2804, 0.4206, 0.5639], ["N", 0.5018, 0.6308, 0.5806], ["O", 0.5874, 0.2284, 0.524], ["O", 0.9946, 0.333, 0.6996], ["B", 0.4222, 0.6865, 0.5528], ["O", 0.6082, 0.8512, 0.4866], ["O", 0.9166, 0.9207, 0.9825], ["N", 0.3145, 0.4837, 0.6], ["O", 0.484, 0.4868, 0.4704], ["N", 0.1396, 0.5923, 0.9782], ["B", 0.2554, 0.8075, 0.5426], ["O", 0.701, 0.5454, 0.9457], ["O", 0.2431, 0.3369, 0.9011], ["O", 0.5096, 0.5097, 0.6819], ["Si", 0.5584, 0.3052, 0.8618], ["Si", 0.0706, 0.7193, 0.4971], ["O", 0.9437, 0.7862, 0.5028], ["O", 0.8635, 0.9094, 0.9074], ["Si", 0.5675, 0.0519, 0.6785], ["Si", 0.3794, 0.3233, 0.8004], ["N", 0.3858, 0.4128, 0.5397], ["O", 0.5078, 0.945, 0.7052], ["N", 0.094, 0.6433, 0.6847], ["Si", 0.5086, 0.7572, 0.4732], ["N", 0.3201, 0.7741, 0.7162], ["Si", 0.5983, 0.0902, 0.9358], ["O", 0.9046, 0.5381, 0.7042], ["O", 0.8764, 0.3736, 0.9781], ["Si", 0.9953, 0.171, 0.7756], ["B", 0.267, 0.0228, 0.5446], ["O", 0.2917, 0.6913, 0.6436], ["Si", 0.8714, 0.4029, 0.6901], ["O", 0.2512, 0.4975, 0.4827]]}, "structure_after_r2scan": {"lattice_angstrom": [[11.336, 0.0, 0.0], [0.0, 11.336, 0.0], [0.0, 0.0, 33.484]], "sites_fractional": [["Ga", 0.9703, 0.9829, 0.4198], ["Ga", 0.2451, 0.2479, 0.4246], ["Ga", 0.0325, 0.5329, 0.4237], ["Ga", 0.224, 0.7346, 0.4201], ["Ga", 0.4984, 0.9824, 0.4318], ["Ga", 0.7574, 0.2565, 0.4208], ["Ga", 0.5268, 0.5278, 0.4227], ["Ga", 0.7363, 0.7575, 0.4176], ["As", 0.1281, 0.3808, 0.3818], ["As", 0.3738, 0.1142, 0.387], ["As", 0.1235, 0.8827, 0.3808], ["As", 0.3723, 0.6253, 0.3821], ["As", 0.6346, 0.3891, 0.3806], ["As", 0.8677, 0.1224, 0.378], ["As", 0.6169, 0.8853, 0.3781], ["As", 0.8709, 0.6212, 0.3837], ["Ga", 1.0, 0.2507, 0.3389], ["Ga", 0.2535, 0.0031, 0.3386], ["Ga", 0.9984, 0.7494, 0.3397], ["Ga", 0.2534, 0.501, 0.3377], ["Ga", 0.5, 0.2505, 0.3422], ["Ga", 0.7477, 0.9984, 0.3361], ["Ga", 0.4966, 0.751, 0.3386], ["Ga", 0.7536, 0.5037, 0.3366], ["As", 0.125, 0.125, 0.2962], ["As", 0.375, 0.375, 0.2962], ["As", 0.125, 0.625, 0.2962], ["As", 0.375, 0.875, 0.2962], ["As", 0.625, 0.125, 0.2962], ["As", 0.875, 0.375, 0.2962], ["As", 0.625, 0.625, 0.2962], ["As", 0.875, 0.875, 0.2962], ["Ga", 0.0, 0.0, 0.2539], ["Ga", 0.25, 0.25, 0.2539], ["Ga", 0.0, 0.5, 0.2539], ["Ga", 0.25, 0.75, 0.2539], ["Ga", 0.5, 0.0, 0.2539], ["Ga", 0.75, 0.25, 0.2539], ["Ga", 0.5, 0.5, 0.2539], ["Ga", 0.75, 0.75, 0.2539], ["As", 0.125, 0.375, 0.2116], ["As", 0.375, 0.125, 0.2116], ["As", 0.125, 0.875, 0.2116], ["As", 0.375, 0.625, 0.2116], ["As", 0.625, 0.375, 0.2116], ["As", 0.875, 0.125, 0.2116], ["As", 0.625, 0.875, 0.2116], ["As", 0.875, 0.625, 0.2116], ["Ga", 0.0, 0.25, 0.1693], ["Ga", 0.25, 0.0, 0.1693], ["Ga", 0.0, 0.75, 0.1693], ["Ga", 0.25, 0.5, 0.1693], ["Ga", 0.5, 0.25, 0.1693], ["Ga", 0.75, 0.0, 0.1693], ["Ga", 0.5, 0.75, 0.1693], ["Ga", 0.75, 0.5, 0.1693], ["As", 0.125, 0.125, 0.127], ["As", 0.375, 0.375, 0.127], ["As", 0.125, 0.625, 0.127], ["As", 0.375, 0.875, 0.127], ["As", 0.625, 0.125, 0.127], ["As", 0.875, 0.375, 0.127], ["As", 0.625, 0.625, 0.127], ["As", 0.875, 0.875, 0.127], ["Ga", 0.0027, 0.9968, 0.0819], ["Ga", 0.2513, 0.2446, 0.086], ["Ga", 0.9995, 0.4986, 0.0841], ["Ga", 0.2502, 0.7482, 0.0843], ["Ga", 0.5049, 0.0034, 0.0843], ["Ga", 0.7436, 0.2525, 0.0825], ["Ga", 0.5048, 0.5, 0.0835], ["Ga", 0.7542, 0.7437, 0.0848], ["As", 0.1337, 0.3732, 0.0439], ["As", 0.3772, 0.1299, 0.0436], ["As", 0.1319, 0.8695, 0.039], ["As", 0.3761, 0.6208, 0.0423], ["As", 0.6216, 0.3789, 0.0382], ["As", 0.8686, 0.1215, 0.0411], ["As", 0.6362, 0.874, 0.044], ["As", 0.8686, 0.6136, 0.04], ["Ga", 0.9683, 0.2852, 0.0102], ["Ga", 0.3031, 0.9651, 0.002], ["Ga", 0.04, 0.6964, 0.0067], ["Ga", 0.2597, 0.4896, 0.9966], ["Ga", 0.4657, 0.2784, 0.9959], ["Ga", 0.7711, 0.9768, 0.9962], ["Ga", 0.4552, 0.8034, 0.0136], ["Ga", 0.7629, 0.4755, 0.9898], ["O", 0.5587, 0.1667, 0.8407], ["O", 0.1379, 0.0046, 0.6409], ["Si", 0.0684, 0.2681, 0.5698], ["B", 0.8551, 0.8373, 0.7751], ["O", 0.3702, 0.322, 0.683], ["Si", 0.2412, 0.6067, 0.6033], ["N", 0.2913, 0.6851, 0.5612], ["Si", 0.091, 0.624, 0.9327], ["O", 0.1863, 0.7026, 0.9089], ["O", 0.6383, 0.7999, 0.5927], ["O", 0.3201, 0.1472, 0.6487], ["O", 0.13, 0.2203, 0.6098], ["Si", 0.8876, 0.8988, 0.4877], ["Si", 0.3658, 0.3811, 0.9182], ["O", 0.2973, 0.5119, 0.6979], ["O", 0.8837, 0.1364, 0.7452], ["O", 0.9421, 0.3186, 0.5815], ["O", 0.9383, 0.1792, 0.8201], ["B", 0.462, 0.7212, 0.8076], ["B", 0.9613, 0.2436, 0.8576], ["N", 0.3659, 0.3882, 0.9695], ["Si", 0.2031, 0.226, 0.8709], ["Si", 0.0818, 0.8967, 0.7577], ["Si", 0.6351, 0.9394, 0.6013], ["O", 0.9824, 0.7214, 0.9483], ["N", 0.746, 0.5762, 0.5778], ["O", 0.1004, 0.6017, 0.6082], ["Si", 0.9579, 0.8671, 0.9397], ["O", 0.692, 0.9143, 0.8523], ["O", 0.8406, 0.8724, 0.4409], ["O", 0.7343, 0.2227, 0.5857], ["Si", 0.4564, 0.4683, 0.5746], ["N", 0.156, 0.3724, 0.5471], ["Si", 0.2133, 0.1082, 0.6207], ["O", 0.8664, 0.7655, 0.8469], ["B", 0.1901, 0.3051, 0.7855], ["N", 0.7083, 0.072, 0.6912], ["Si", 0.8156, 0.0469, 0.6549], ["O", 0.0843, 0.9073, 0.9218], ["O", 0.0918, 0.8929, 0.7099], ["B", 0.6986, 0.4725, 0.5607], ["O", 0.5549, 0.6788, 0.7224], ["N", 0.591, 0.4047, 0.5755], ["Si", 0.5516, 0.1278, 0.7943], ["O", 0.4768, 0.2972, 0.9042], ["O", 0.0781, 0.4696, 0.7352], ["O", 0.6275, 0.2312, 0.45], ["O", 0.0945, 0.2082, 0.4631], ["O", 0.5722, 0.7595, 0.8156], ["O", 0.8739, 0.1736, 0.6425], ["Si", 0.0518, 0.9102, 0.6638], ["N", 0.4716, 0.387, 0.8312], ["Si", 0.6401, 0.8843, 0.8074], ["O", 0.4362, 0.2, 0.7791], ["Si", 0.3664, 0.4034, 0.4873], ["O", 0.4154, 0.6243, 0.8265], ["O", 0.4869, 0.7315, 0.6587], ["O", 0.5971, 0.9913, 0.5578], ["O", 0.4316, 0.6907, 0.5079], ["O", 0.2649, 0.0756, 0.5765], ["O", 0.7635, 0.9837, 0.6152], ["O", 0.0664, 0.0298, 0.774], ["Si", 0.0855, 0.0967, 0.4978], ["O", 0.201, 0.8352, 0.774], ["O", 0.5492, 0.1626, 0.973], ["O", 0.8263, 0.5357, 0.8773], ["N", 0.9953, 0.9978, 0.4758], ["Si", 0.7526, 0.1705, 0.7296], ["B", 0.0195, 0.5425, 0.7084], ["O", 0.7086, 0.724, 0.9017], ["Si", 0.6292, 0.6597, 0.5972], ["N", 0.0862, 0.2712, 0.7636], ["O", 0.8687, 0.2201, 0.8861], ["N", 0.0972, 0.6684, 0.448], ["O", 0.7857, 0.9589, 0.5141], ["Si", 0.8401, 0.2804, 0.6128], ["B", 0.3876, 0.4406, 0.6864], ["O", 0.431, 0.8375, 0.4485], ["O", 0.9125, 0.637, 0.636], ["O", 0.3427, 0.2795, 0.4648], ["B", 0.7531, 0.2315, 0.8888], ["O", 0.2959, 0.8944, 0.8882], ["O", 0.6009, 0.6696, 0.445], ["N", 0.8211, 0.4047, 0.6413], ["O", 0.2159, 0.0451, 0.5076], ["Si", 0.3424, 0.0168, 0.9094], ["Si", 0.5605, 0.6168, 0.6775], ["O", 0.6878, 0.1511, 0.9104], ["N", 0.5755, 0.0399, 0.4776], ["O", 0.4848, 0.0218, 0.9119], ["N", 0.6728, 0.6125, 0.645], ["Si", 0.8042, 0.553, 0.6272], ["O", 0.0683, 0.1956, 0.8759], ["Si", 0.7753, 0.827, 0.8775], ["B", 0.9984, 0.2924, 0.4627], ["Si", 0.4649, 0.5232, 0.8559], ["Si", 0.1681, 0.8335, 0.8904], ["O", 0.3049, 0.8937, 0.5478], ["O", 0.2923, 0.1188, 0.8811], ["O", 0.009, 0.5996, 0.8311], ["O", 0.3811, 0.5082, 0.8955], ["N", 0.2397, 0.2645, 0.8232], ["O", 0.6901, 0.3238, 0.8713], ["O", 0.0565, 0.5795, 0.5205], ["B", 0.0354, 0.6644, 0.6407], ["O", 0.2861, 0.0281, 0.9536], ["O", 0.4853, 0.1473, 0.6907], ["O", 0.0294, 0.4087, 0.4727], ["Si", 0.6407, 0.956, 0.5137], ["O", 0.7613, 0.3077, 0.7133], ["B", 0.601, 0.1633, 0.4817], ["Si", 0.2411, 0.6413, 0.6879], ["O", 0.3969, 0.7825, 0.7809], ["O", 0.0554, 0.7919, 0.6382], ["Si", 0.6625, 0.2928, 0.5516], ["Si", 0.7089, 0.58, 0.8998], ["O", 0.9215, 0.9653, 0.6695], ["O", 0.8894, 0.2683, 0.4533], ["O", 0.5952, 0.5463, 0.8728], ["O", 0.2836, 0.3724, 0.7686], ["Si", 0.9924, 0.7414, 0.8268], ["N", 0.747, 0.8696, 0.7734], ["O", 0.0373, 0.5238, 0.9051], ["Si", 0.1241, 0.4607, 0.5076], ["Si", 0.9595, 0.5017, 0.8642], ["N", 0.9732, 0.8058, 0.779], ["B", 0.2981, 0.7859, 0.7577], ["O", 0.1548, 0.7932, 0.5151], ["B", 0.3925, 0.2076, 0.6744], ["Si", 0.462, 0.7818, 0.704], ["O", 0.6599, 0.168, 0.766], ["O", 0.0967, 0.8154, 0.8489], ["O", 0.5457, 0.9861, 0.7949], ["O", 0.9761, 0.3716, 0.8483], ["O", 0.7518, 0.3969, 0.5335], ["B", 0.0527, 0.3515, 0.7322], ["O", 0.6642, 0.9704, 0.9571], ["O", 0.0377, 0.1629, 0.5372], ["O", 0.5471, 0.986, 0.6358], ["B", 0.275, 0.4043, 0.5623], ["N", 0.5, 0.6149, 0.5735], ["O", 0.6016, 0.2091, 0.5198], ["O", 0.9869, 0.3139, 0.6999], ["B", 0.4114, 0.6703, 0.5485], ["O", 0.617, 0.8206, 0.5001], ["O", 0.9165, 0.9139, 0.9828], ["N", 0.3121, 0.4686, 0.5977], ["O", 0.478, 0.4703, 0.4691], ["N", 0.1384, 0.5878, 0.9789], ["B", 0.2464, 0.7897, 0.5414], ["O", 0.6963, 0.5323, 0.9452], ["O", 0.2414, 0.3299, 0.9023], ["O", 0.4967, 0.4878, 0.6771], ["Si", 0.5531, 0.2935, 0.8625], ["Si", 0.059, 0.7033, 0.4965], ["O", 0.933, 0.7706, 0.5028], ["O", 0.8571, 0.8986, 0.9084], ["Si", 0.5619, 0.0285, 0.6824], ["Si", 0.3726, 0.3108, 0.8016], ["N", 0.379, 0.3942, 0.5374], ["O", 0.5056, 0.9184, 0.7084], ["N", 0.0865, 0.6233, 0.6843], ["Si", 0.5155, 0.7528, 0.4757], ["N", 0.3147, 0.7492, 0.7166], ["Si", 0.5944, 0.0799, 0.9369], ["O", 0.8977, 0.5188, 0.7048], ["O", 0.8816, 0.3742, 0.9793], ["Si", 0.9916, 0.1538, 0.7772], ["B", 0.2618, 0.0058, 0.544], ["O", 0.2838, 0.673, 0.6431], ["Si", 0.8631, 0.3839, 0.6906], ["O", 0.2429, 0.4815, 0.4813]]}, "definitions": "The barrier for holes is the channel's valence edge less the insulator's, and that for electrons is the insulator's conduction edge less the channel's. By our own rule, the glass's valence edge passes over one filled level for every 20 anions, which in oxides usually puts it 0.2 to 0.7 eV under the highest, and with nitrogen can put it further. Its conduction edge passes over up to as many empty levels that are spread over fewer than ten atoms.", "notes_on_the_results": {"why_null": "Most of this design's stacks have no gap, so charge can cross their interfaces and pin the line-up. The mean barriers are left null, as are those of each stack with no gap."}, "run_times": ["r²SCAN and HSE06 on the channel's crystal in our DFT code (8 atoms): 46 s on 16 vCPUs (Intel Xeon).", "melt, quench and vibrations of the glass with PET-MAD, 6 runs (126 atoms): 1,902 to 2,313 s each on 4 vCPUs (AMD EPYC, Intel Xeon).", "r²SCAN relaxation of the glass in our DFT code, with no result: 1,329 s on 16 vCPUs (Intel Xeon).", "r²SCAN relaxation of the glass in our DFT code, 5 runs (126 atoms): 247 to 482 s each on 16 vCPUs (Intel Xeon).", "levels of the glass in our DFT code, once with HSE06 and twice with dielectric-dependent PBE0, 5 runs (126 atoms): 265 to 367 s each on 16 vCPUs (AMD EPYC, Intel Xeon).", "melt and quench of the insulator on the channel with PET-MAD, 10 runs (260 atoms): 509 to 1,192 s each on 16 vCPUs (AMD EPYC, Intel Xeon).", "r²SCAN relaxation of the stack in our DFT code, 10 runs (260 atoms): 270 to 664 s each on 16 vCPUs (Intel Xeon)."]}